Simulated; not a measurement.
{"formula": "Sr5N2Se2", "space_group": "C2/m", "property": "lattice thermal conductivity", "of": {"temperature_K": 600}, "method": {"name": "the phonons' Boltzmann equation with three-phonon, four-phonon and isotope scattering, and wave-like tunnelling between branches, on forces from r²SCAN+rVV10", "program": "The DFT code, phono3py 4.13 and FourPhonon 1.3, with our own scripts for the force constants", "known_error": "In our tests near 300 K, some in PBEsol, crystals that were too anharmonic for this method or had imaginary modes came out at 0.3 to 4 times the measured value."}, "notes": ["The crystal is taken as perfectly ordered, and any mixing of its elements on one kind of site, as in a solid solution, would usually lower the conductivity, and greatly if their masses differ widely.", "An element's sites are numbered in the order in which the structure lists them.", "Wavevectors q are in the reciprocal axes of the conventional cell."], "caution": "Some of these results are doubtful; see the notes after them.", "values": {"conductivity_W_per_m_K": null}, "structure": {"cell": {"a": 14.124, "b": 5.053, "c": 8.008, "beta": 124.79}, "sites": [["Sr", "2a", 0, 0, 0], ["Sr", "4i", 0.1185, 0, 0.7313], ["Sr", "4i", 0.3494, 0, 0.6105], ["N", "4i", 0.1138, 0, 0.4171], ["Se", "4i", 0.3782, 0, 0.0389]], "relaxed_in": "r²SCAN+rVV10", "starting_structure": "a calculated one from the Alexandria database"}, "ground_state": {"method": "r²SCAN+rVV10", "program": "dft", "energy_above_hull_meV_per_atom": 67, "magnetic_order": "none"}, "notes_on_the_results": {"notes": ["The conductivity isn't settled, since at 600 K the calculated widths of its phonons are on average 10.6% of their frequencies, and we trust this perturbation theory only up to 8%. Without four-phonon scattering, whose calculated rates are unsure once they are so high, the mean width would be 6.5%. The fitted force constants give no imaginary phonon.", "The solution itself came to 1.07 W/(m K), as a mean over directions. That and the figures below may be far off, and count as no values. In our tests, crystals that were too anharmonic mostly came out at 0.4 to 0.9 times their measured conductivities, but CuI at 4 times. The force constants were fitted to the forces in 158 randomly displaced supercells, with Born charges found by perturbation theory with r²SCAN.", "By direction, the solution came to 1.03 W/(m K) along a, 1.23 along b and 0.99 along c, and its principal values are 0.93, 1.04 and 1.23. The lowest lies 15° from the normal to a and b.", "The heat capacity is 1.56 MJ/(m³ K). In displacements as large as classical thermal motion's, the cubic forces are 25% of the harmonic ones. The strongest bonds set that figure, which says little of a loosely held atom. Over all the modes, most of which carry little heat, the phonons' widths are on average 10.6% of their frequencies, and would be 6.5% without four-phonon scattering. Four-phonon collisions make 23% of the scattering of those that carry the heat.", "Half of the heat is carried by phonons below 40 cm⁻¹, and nine tenths below 154, in a spectrum that reaches 429 and whose widest gap runs from 198 to 238. Half is carried by free paths of over 8.1 nm, in modes that hold 0.75% of the heat capacity. Half is carried by phonons that are faster than 2.6 km/s, and half by those that live longer than 3.1 ps. These medians follow whichever modes still carry the heat, so more scattering can raise them.", "By frequency, in steps of 50 cm⁻¹ from zero, the shares of the heat are 57, 22, 10, 3, 0, 2 and 3%, with 3% above 350. By branch, counted from the lowest at each wavevector, the first 6 carry 18, 34, 15, 4, 3 and 3%, and the other 21 together 24%.", "These are the 8 modes with the largest shares of the heat on this mesh of 1,170 wavevectors, each with its number of equivalent wavevectors, its frequency, speed and lifetime, and their joint share: branch 2 at q = (1/5, 0, 0), ×2, 16 cm⁻¹, 2.8 km/s, 75 ps, 4.3%; branch 2 at q = (0, 1/13, 0), ×2, 14 cm⁻¹, 2.8 km/s, 64 ps, 3.7%; branch 2 at q = (2/9, 0, −1/9), ×2, 15 cm⁻¹, 2.7 km/s, 42 ps, 2.2%; branch 1 at q = (1/5, 0, 0), ×2, 14 cm⁻¹, 2.9 km/s, 35 ps, 2.1%; branch 3 at q = (0, 1/13, 0), ×2, 23 cm⁻¹, 4.4 km/s, 15 ps, 2.1%; branch 1 at q = (1/45, 0, −1/9), ×2, 14 cm⁻¹, 2.7 km/s, 38 ps, 2.0%; branch 1 at q = (0, 1/13, 0), ×2, 13 cm⁻¹, 2.6 km/s, 39 ps, 2.0%; branch 3 at q = (2/9, 1/13, −1/9), ×4, 35 cm⁻¹, 4.5 km/s, 7.3 ps, 1.9%. The modes nearest Γ also stand for the longer waves that the mesh misses, so their shares, and those of the lowest frequencies, depend on the mesh. The four-phonon rates are sampled at random, so the lifetime and share of a mode that is scattered mostly that way can be far off.", "It would be 29% higher without four-phonon scattering, the same with one isotope of each element, and the same by relaxation times. Tunnelling between modes gives 30% of it, or 0.32 W/(m K), which is left out of the shares of the heat above. Our own correction for the longest sound waves, which phono3py's mesh samples poorly, gives 10% of the conductivity. In grains of 100 nm, whose walls scatter every phonon, it is 0.91 W/(m K), or 85% as much. That includes 0.32 W/(m K) of tunnelling, which was calculated again with the walls' scattering added to the modes' widths. Of the heat in those grains, tunnelling aside, half is carried below 53 cm⁻¹ and nine tenths below 177, and the lowest three branches carry 58%. With tunnelling, the conductivity within such a grain is 0.85 W/(m K) along a, 1.07 along b and 0.87 along c. Tunnelling isn't calculated again for the mean values without four-phonon scattering and with one isotope of each element, but is held at 0.32 W/(m K).", "By the fitted force constants, the lowest optical mode at Γ is 60 cm⁻¹, with 92% of its kinetic energy on Sr (46% on Sr1 and 33% on Sr2); and the lowest mode of the waves that double the cell, at q = (1, 0, 1/2), is 36 cm⁻¹, with 86% of its kinetic energy on Sr (43% on Sr1 and 40% on Sr3) and 12% on Se. Under 40 cm⁻¹ the fit can be off by tens of cm⁻¹, and can hide a weak instability. A mode can be low because its atoms are heavy, so these shares needn't show which atom is held most loosely.", "At 600 K its phonons are strongly damped. Heat then also shifts their frequencies, which is left out, and can change the value by a third or more.", "A separate calculation of its harmonic spectrum, by frozen waves, found no imaginary mode at its own wavevectors.", "The remaining notes are on the crystal's structure and ground state.", "At its size, the gap in r²SCAN+rVV10 is typically 20 to 40% too narrow, by our tests, and can be under half the real one."]}, "run_times": {"this_property": ["Drawing of randomly displaced supercells: 2 s on 4 vCPUs (AMD EPYC).", "r²SCAN+rVV10 single point, 154 runs: from 7 s (27 atoms, 12 k-points) to 29 s (45 atoms, 8 k-points) on 16 vCPUs, summing to 33 min.", "r²SCAN+rVV10 single point, 8 runs (27 atoms): from 16 s to 18 s (both of those: 8 k-points) on 4 vCPUs (AMD EPYC), summing to 2.3 min.", "r²SCAN DFPT permittivity and Born charges with their ground state (9 atoms, 96 k-points, further k-points of its own for the field's response): 31 s on 16 vCPUs (AMD EPYC).", "phono3py and FourPhonon, phonon Boltzmann transport with three-phonon scattering and randomly sampled four-phonon processes, after a fit of force constants to given forces (9 atoms, 1,170 three-phonon q-points): 5.3 min on 16 vCPUs (Intel Xeon).", "Together these used 11 vCPU-hours."]}}